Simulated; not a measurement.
{"formula": "GaBrCl", "space_group": "C2/m", "property": "spin–orbit splittings at the band edges", "method": {"name": "r²SCAN with spin–orbit coupling", "program": "dft", "known_error": "In our tests on 11 semiconductors with no atom heavier than tellurium, r²SCAN's split-off energies were typically 5% under the measured ones (in Carrier and Wei, arXiv:cond-mat/0403409), while its gaps are usually too narrow, and its spin splittings have had only one test against measurement (Sakano et al., arXiv:1205.3005)."}, "notes": ["The bands, and so the gap, were made self-consistent with spin–orbit coupling, with no atom moved.", "The crystal has an inversion, which with time reversal keeps every level twofold, so no band's spins are split.", "Coordinates of k are in the reciprocal axes of the conventional cell.", "The remaining notes are on the crystal's structure and ground state.", "The gap of a halide in r²SCAN+rVV10 is typically 25 to 35% too narrow, by our tests."], "structure": {"cell": {"a": 9.758, "b": 7.17, "c": 5.089, "beta": 103.28}, "sites": [["Ga", "4i", 0.0701, 0, 0.332], ["Br", "4i", 0.3127, 0, 0.4262], ["Cl", "4g", 0, 0.2276, 0]], "relaxed_in": "r²SCAN+rVV10", "starting_structure": "a calculated one from the Alexandria database"}, "values": {"r²SCAN_gap_without_the_coupling_eV": 3.31, "r²SCAN_gap_with_the_coupling_eV": 3.29, "valence_top_at": "near k = (0.42, 0.08, −0.38)", "conduction_bottom_at": "near k = (0.52, 0, −0.28)", "valence_spin_splitting_meV": 0, "valence_spin_splitting_coefficient_α_eV_Å": 0, "conduction_spin_splitting_meV": 0, "conduction_spin_splitting_coefficient_α_eV_Å": 0}, "ground_state": {"method": "r²SCAN+rVV10", "program": "dft", "energy_above_hull_meV_per_atom": 13, "magnetic_order": "none"}, "notes_on_the_results": {"notes": ["Without the coupling, neither edge is a threefold level that lies clear of the other bands, so no split-off energy is given.", "The remaining notes are on the crystal's structure and ground state.", "The crystal's relaxation began in space group P-1 with 6 atoms in the primitive cell, and ended within 0.03 Å of the higher symmetry of space group C2/m."]}, "run_times": {"this_property": ["r²SCAN single point, 2 runs (6 atoms): 6 s (64 k-points) and 14 s (216 k-points) on 4 vCPUs (Intel Xeon).", "r²SCAN single point with band energies (6 atoms, 64 k-points, bands at 196 k-points): 7 s on 16 vCPUs (Intel Xeon).", "r²SCAN single point with band energies, 3 runs (6 atoms, 64 k-points): from 8 s (bands at 15 k-points) to 11 s (bands at 63 k-points) on 4 vCPUs (Intel Xeon), summing to 27 s.", "r²SCAN+SOC single point with band energies (6 atoms, 64 k-points, with a search for the band edges over many further k-points): 12 s on 16 vCPUs (Intel Xeon).", "Together these used 8.2 vCPU-minutes."]}}